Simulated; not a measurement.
{"formula": "CuTi(PO4)2", "space_group": "P2_1/m", "property": "magnetic ground state among collinear orders", "method": {"name": "r²SCAN+U (U = 3 eV on Cu and 1.4 eV on Ti)", "program": "dft", "known_error": "It can choose the wrong order, or give one to a crystal that really has none, and on three antiferromagnets of divalent Cu in our tests, r²SCAN with a U made the strongest coupling 1.3 to 1.9 times the measured one. Its competing phases and elements may have used one too. Put on one zero, their energies agreed within 0.13 meV per atom in nine of ten, but about one magnetic run in fifty ended in another state."}, "notes": ["The moments are spins alone, and a site's is that within a sphere whose radius is about 0.4 of its atom's shortest bond.", "A label such as O2 counts that element's sites, in the structure's order.", "In our tests on ten oxides and oxychlorides of divalent Cu, the gap in r²SCAN with a U missed measured ones by 0.4 eV on average, and was from 1.0 too narrow to 0.4 too wide."], "caution": "Some of these results are doubtful; see the notes after them.", "structure": {"cell": {"a": 4.872, "b": 5.898, "c": 9.751, "beta": 90.94}, "sites": [["Cu", "2e", 0.0896, 0.25, 0.2154], ["Ti", "2e", 0.4521, 0.25, 0.7233], ["P", "2e", 0.5817, 0.25, 0.4024], ["P", "2e", 0.8863, 0.25, 0.9056], ["O", "2e", 0.1867, 0.25, 0.8644], ["O", "2e", 0.2726, 0.25, 0.3852], ["O", "2e", 0.6515, 0.25, 0.5573], ["O", "2e", 0.8568, 0.25, 0.0582], ["O", "4f", 0.2749, 0.5534, 0.1672], ["O", "4f", 0.2844, 0.5398, 0.6659]], "relaxed_in": "r²SCAN+U (U = 3 eV on Cu and 1.4 eV on Ti)", "starting_structure": "a calculated one from the Materials Project"}, "values": {"magnetic_order": "antiferromagnetic", "kind_of_order_is_decided_in_this_method": true, "net_moment_μB_per_formula_unit": 0.0, "site_moments_μB": {"Cu": [0.75, -0.75], "O2": [0.05, -0.05], "O4": [0.03, -0.03]}, "list_of_orders": [{"order": "the ground state's order (spins opposed in all of the Cu–Cu pairs at 4.87 Å, half at 5.19 Å and half at 6.36 Å)", "energy_meV_per_magnetic_atom": -4.5}, {"order": "spins opposed in none of the Cu–Cu pairs at 4.87 Å, half at 5.19 Å and half at 6.36 Å", "energy_meV_per_magnetic_atom": -4.4}, {"order": "spins opposed in all of the Cu–Cu pairs at 4.87 Å, all at 5.19 Å and all at 6.36 Å", "energy_meV_per_magnetic_atom": -2.7}, {"order": "spins opposed in none of the Cu–Cu pairs at 4.87 Å, all at 5.19 Å and none at 6.36 Å", "energy_meV_per_magnetic_atom": -2.7}, {"order": "parallel spins", "energy_meV_per_magnetic_atom": 0}]}, "ground_state": {"method": "r²SCAN+U", "program": "dft", "energy_above_hull_meV_per_atom": 24}, "notes_on_the_results": {"notes": ["By their coarse meshes of k-points, the list's energies can be several meV off.", "Learned potentials relaxed some other structures of this formula and put them higher, and DFT didn't calculate them, so one may still be lower.", "Spins are opposed in all of the Cu–Cu pairs at 4.87 Å and in half at 5.19 Å. The spins form (112) layers 1.4 to 1.6 Å apart, two up and two down.", "This is the lowest state found from 11 collinear starts. The list's distances and energies, per Cu, are from rougher runs with fewer k-points, on the structure relaxed from parallel spins. With the full k-points, and relaxed only where that promised a gain, this state lies 4.4 meV per Cu below parallel spins. Relaxing this order promised next to no gain, so its structure is the one to which the parallel start relaxed. The list leaves out further states, from −2.7 up.", "The electrons with a U may settle in several states, and this is the lowest that a search found in this cell."]}}